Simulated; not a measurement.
{"step": "cyclo[CCHCH2CH2CHCHCHCH]* → cyclo[CCHCH2CHCHCHCHCH]* + H*", "face": "IrSi(011)", "about": "Part of a network of reactions for the thermal atomic layer deposition of IrSi on itself. The slab was cut from the crystal at rev-vdW-DF2's lattice (a = 5.556, b = 3.295, c = 6.265 Å), and is 7.4 Å thick, with its lowest 50% of atoms held and Si outermost. In rev-vdW-DF2 it had the lowest surface energy, by only 1 to 3%, of 38 endings of 9 low-index faces that aren't polar, each in its smallest cell, at chemical potentials midway between those of the film's equilibria with its two neighbouring solids. In rev-vdW-DF2's tests of this slab with Cl, CO and an adatom, a finer k-mesh than the energies' moved an energy of adsorption by up to 0.03 eV (1.6%), and more held layers by 0.07 eV (4.1%), where the percentages are of those energies' mean size.", "method": "Plane-wave PAW DFT in our DFT code. rev-vdW-DF2 made the structures and vibrations, from starts that learned potentials proposed, and r²SCAN+rVV10, optB88-vdW and RPBE are single points on those structures. optB88-vdW is close kin to rev-vdW-DF2, so their agreement shows little, and RPBE has no dispersion, so it binds large fragments too weakly. A star marks what is adsorbed. Each fragment is alone in its cell on a clean face, where a film that grows is crowded and rough. Energies are electronic, with no zero-point energy unless they say so. The slab is Ir48Si48, with its lowest 48 atoms held, in a cell of 1.57 nm² by 25 Å, with a dipole correction. Its k-mesh is 2×2 shifted for structures and 2×2 shifted for energies, which are extrapolated from a Gaussian smearing of 0.2 eV. Each energy had a search for lower electronic states. rev-vdW-DF2's also tested for a magnet, and the other methods have spin only where it found one. Wavenumbers are with the slab held still, so by the reduced mass the stretch of a bond to one of its atoms is too low, by up to about half where that atom is much the lighter. Reactants and products are each at their lowest found, and apart, from runs that aren't among those timed here. Atoms count as bonded within 1.22 times the sum of their covalent radii plus 0.1 Å, and hollows of different stacking aren't told apart.", "search": "The learned potential PET-MAD began 18 scans and 40 guesses with the bonds half made, and refined the lowest, which it also tried at 24 other places. Another learned potential climbed from 32 copies of the lowest tops. DFT tried 3 of the lowest paths, and a lower one may exist. Moves between sites and conformers are taken to be faster than the step. One calculator jumped between all these structures, which is the likely cause of any warning on its trajectory's energy.", "known_errors": ["Against 15 barriers of small molecules on Ru, Rh, Ir and NiAl, derived from measurements (three are those of functionals that match molecular beams, one of them RPBE), the mean absolute error was 0.41 eV (46% of the mean size) in rev-vdW-DF2, 0.50 (55%) in r²SCAN+rVV10, 0.35 (39%) in optB88-vdW and 0.16 (18%) in RPBE. On average rev-vdW-DF2 put the 7 from the gas 0.56 eV (77%) too low, the 5 splittings on the surface 0.29 eV (31%) too low and the 3 recombinations 0.28 eV (22%) too high. In rev-vdW-DF2, 29 differences between them of over 0.2 eV (0.87 on average) were 58% off, and 86% had the right sign. So rev-vdW-DF2 missed our pass mark (0.2 eV and 25%, with differences under 50% off and 85% right in sign). RPBE met it. Trends between faces are barely tested. No measured case had a halogen, a precursor or a large ligand, or was on Mo or a silicide.", "A random 162 steps were searched again on PET-MAD alone, about three times as hard and from another seed. In rev-vdW-DF2 its top was over 0.1 eV lower (about 14% of a typical barrier) in 24, and that much higher in 11. Only 10 of the lower ones were converged saddles that lead to the products, and those were at most 0.5 eV lower.", "As a test of the program alone, VASP made r²SCAN+rVV10 single points on the same structures for 1099 steps of smaller fragments without spin. Its barriers differed from our DFT code's by a mean 0.004 eV (0.6% of their mean size), and by at most 0.03."], "outcome": "The top is a saddle that was converged on DFT's forces, with a negative curvature along its mode. DFT relaxations from its two sides gave the structures before and after it. Those could stop at 0.05 eV/Å, so either may be a shelf and no true minimum.", "top_above_the_reactants_eV": {"rev-vdW-DF2": 1.15, "r²SCAN+rVV10": 1.18, "optB88-vdW": 1.12, "RPBE": 1.08, "range": "0.10 eV, 9% of their mean size (0.06 eV without RPBE)"}, "reaction_energy_eV": {"rev-vdW-DF2": 0.12, "r²SCAN+rVV10": -0.13, "optB88-vdW": 0.26, "RPBE": 0.32, "range": "0.45 eV, 217% of their mean size (0.39 eV without RPBE)", "signs": "differ"}, "rates": {"about": "By transition-state theory, at kT/h over the highest in free energy of the top and the two sides, with no tunnelling, diffusion or count of equivalent paths. Where two fragments meet, a constant is per site, and is to be multiplied by both coverages. The adsorbate's atoms vibrate harmonically on a rigid slab, with imaginary modes and those under 50 cm⁻¹ raised to that, which understates the entropy of what is loosely bound.", "°C": [200, 300, 400], "forward": {"rev-vdW-DF2_zero_point_change_to_the_top_eV": -0.2, "rev-vdW-DF2_prefactor_over_the_top_at_300_°C_per_s": "2.6e+13", "log10_rate_constant_per_s": {"rev-vdW-DF2": [3.1, 5.0, 6.3], "r²SCAN+rVV10": [2.8, 4.8, 6.1], "optB88-vdW": [3.5, 5.3, 6.6], "RPBE": [3.9, 5.6, 6.9], "range": [1.1, 0.8, 0.8], "range_without_RPBE": [0.7, 0.5, 0.5]}}, "backward": {"rev-vdW-DF2_zero_point_change_to_the_top_eV": -0.06, "rev-vdW-DF2_prefactor_over_the_top_at_300_°C_per_s": "2.1e+13", "log10_rate_constant_per_s": {"rev-vdW-DF2": [2.8, 4.7, 6.1], "r²SCAN+rVV10": [-0.1, 2.3, 4.0], "optB88-vdW": [4.7, 6.3, 7.4], "RPBE": [5.8, 7.2, 8.1], "range": [5.9, 4.9, 4.1], "range_without_RPBE": [4.8, 4.0, 3.4]}}}, "in_rev-vdW-DF2": {"apart": {"cyclo[CCHCH2CH2CHCHCHCH]*": "C to 2 Ir; C to 1 Ir (×3); C to 1 Si (×2)", "cyclo[CCHCH2CHCHCHCHCH]*": "C to 2 Ir; C to 1 Ir; C to 1 Si (×3)", "H*": "H to 1 Ir"}, "along_the_path": {"before": {"eV_against_the_top_on_the_structures_mesh": -1.15, "parting_C10–H11_Å": 1.11, "bonded": "C to 2 Ir; C to 1 Ir (×3); C to 1 Si (×2)"}, "top": {"eV_against_the_top_on_the_structures_mesh": 0.0, "parting_C10–H11_Å": 1.48, "bonded": "C to 2 Ir; C to 1 Si (×2); H to 1 Ir"}, "after": {"eV_against_the_top_on_the_structures_mesh": -0.47, "parting_C10–H11_Å": 2.8, "bonded": "C to 2 Ir; C to 1 Si (×2); H to 1 Ir"}}, "at_the_top": {"bonds_to_the_slab_Å": {"C1–Ir(s)": [2.11, 2.22], "C6–Si(s)": [2.04], "H11–Ir(s)": [1.83], "C16–Si(s)": [1.92]}, "own_bonds_Å": {"C1–C2": 1.49, "C2–C4": 1.35, "C4–C6": 1.5, "C6–C8": 1.44, "C8–C10": 1.39, "C10–C13": 1.53, "C1–C16": 1.56, "C13–C16": 1.54}, "bader_charge_e": -1.07, "bader_charges_e": {"C1": -0.23, "C2": -0.02, "C4": -0.04, "C6": -0.45, "C8": -0.0, "C10": -0.07, "C13": 0.05, "C16": -0.58}, "work_function_eV": {"clean": 4.95, "with_it": 4.38}, "d_band_centre_of_the_bonded_atoms_when_clean_eV": -2.12, "largest_move_of_a_slab_atom_Å": 0.39, "wavenumbers_cm-1": "708i 118 121 146 242 251 274 293 331 401 412 437 534 574 624 638 694 747 777 812 844 855 865 913 923 951 1000 1020 1032 1048 1083 1115 1188 1217 1224 1236 1305 1345 1348 1391 1417 1517 1572 2931 2940 2972 2988 3017 3026 3044 3045", "structure_Å": "C1 0.00 0.00 1.03; C2 0.52 1.03 1.96; H3 -0.23 1.71 2.37; C4 1.78 1.22 2.41; H5 1.93 2.07 3.09; C6 3.04 0.46 2.11; H7 3.92 1.10 2.26; C8 3.27 -0.86 2.63; H9 4.33 -1.14 2.71; C10 2.35 -1.91 2.66; H11 2.57 -2.11 1.20; H12 2.76 -2.86 3.01; C13 0.84 -1.75 2.87; H14 0.69 -1.00 3.67; H15 0.48 -2.71 3.26; C16 -0.05 -1.43 1.65; H17 -1.09 -1.68 1.93; Ir(s) 0.84 -0.14 -0.91; Ir(s) -1.62 0.85 -0.23; Si(s) 3.11 0.20 0.09; Ir(s) 2.81 -2.16 -0.61; Si(s) 0.48 -2.42 0.10"}}, "run_times": ["a search for a fragment's poses with the learned potential PET-MAD (113 atoms): 752 s on 16 vCPUs (AMD EPYC).", "a search for a step's saddles with the learned potential PET-MAD (113 atoms): 1,634 s on 16 vCPUs (Intel Xeon).", "rev-vdW-DF2 search for a saddle and its ends in our DFT code, with the learned potential PET-MAD choosing the steps, 2 runs (113 atoms): 825 to 1,479 s each on 16 vCPUs (AMD EPYC, Intel Xeon).", "rev-vdW-DF2 relaxation of a slab in our DFT code (96 atoms): 55 s on 16 vCPUs (AMD EPYC).", "rev-vdW-DF2 single point on a slab in our DFT code, with a search for lower electronic states, 3 runs (96 to 113 atoms): 29 to 283 s each on 16 vCPUs (AMD EPYC).", "r²SCAN+rVV10 single point on a slab in our DFT code, with a search for lower electronic states, 2 runs (96 to 113 atoms): 116 to 253 s each on 16 vCPUs (AMD EPYC, Intel Xeon).", "optB88-vdW single point on a slab in our DFT code, with a search for lower electronic states, 2 runs (96 to 113 atoms): 31 to 107 s each on 16 vCPUs (AMD EPYC, Intel Xeon).", "RPBE single point on a slab in our DFT code, with a search for lower electronic states, 2 runs (96 to 113 atoms): 21 to 33 s each on 16 vCPUs (AMD EPYC).", "searches for saddles and their ends with a learned potential, and not DFT (113 atoms): 15 s on one shared H100.", "rev-vdW-DF2 force constants of an adsorbate by finite differences in our DFT code, 3 runs (113 atoms): 776 to 1,724 s each on 16 vCPUs (AMD EPYC, Intel Xeon)."]}